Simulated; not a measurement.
{"formula": "In3SiF7", "space_group": "Cm", "property": "Bader charges", "method": {"name": "r²SCAN+rVV10, with Bader's analysis of the density", "program": "our DFT code", "known_error": "In our tests on over 100 crystals, our DFT code's and VASP's mean charges of an element differed by 0.01 e in the median, and by about 0.3 e at most, in perchlorates, where our DFT code's match a calculation with all the electrons."}, "notes": ["Sites are numbered by element in the order of the structure's list, and are given only where an element's atoms differ by 0.05 e or more.", "A Bader charge is not an oxidation state: in a salt it's usually smaller, and in an alloy it also counts how the atoms share the space.", "Our own script averages the atoms' charges, and gives any maximum of the density on a bond between two like atoms of a non-metal or metalloid to those atoms.", "The remaining notes are on the crystal's structure and ground state.", "The gap of a halide in r²SCAN+rVV10 is typically 25 to 35% too narrow, by our tests."], "values": {"mean_charges_e": {"In": 0.91, "Si": 3.41, "F": -0.88}, "charges_of_unlike_sites_e": {"F1": -0.81, "F2": -0.89, "F3": -0.89, "F4": -0.88, "F5": -0.89}, "mean_basin_volumes_Å3": {"In": 27.6, "Si": 2.3, "F": 14.0}}, "structure": {"cell": {"a": 7.763, "b": 7.684, "c": 6.874, "beta": 116.73}, "sites": [["In", "2a", 0, 0, 0], ["In", "4b", 0.0281, 0.2422, 0.5516], ["Si", "2a", 0.5291, 0, 0.1073], ["F", "2a", 0.0543, 0, 0.3566], ["F", "2a", 0.3946, 0, 0.2496], ["F", "2a", 0.6687, 0, 0.9796], ["F", "4b", 0.1719, 0.3427, 0.2835], ["F", "4b", 0.3864, 0.1563, 0.9444]], "relaxed_in": "r²SCAN+rVV10", "starting_structure": "a calculated one from the Alexandria database"}, "ground_state": {"method": "r²SCAN+rVV10", "program": "our DFT code", "energy_above_hull_meV_per_atom": 32, "magnetic_order": "none"}, "run_times": {"this_property": ["Our DFT code, r²SCAN+rVV10 single point with Bader charges (11 atoms, 210 k-points): 8 s on 16 vCPUs (AMD EPYC)."]}}